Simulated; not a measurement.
{"formula": "CoSi2", "space_group": "Fm-3m", "property": "the elastic constants, and the bulk, shear and Young's moduli, in HSE06+D3", "method": {"name": "small strains in HSE06, starting from the crystal as relaxed in HSE06+D3", "program": "dft", "run_in": "HSE06+D3", "as_run": ["The DFT code strained the relaxed crystal in HSE06+D3. Its stresses are corrected for a coarse k-mesh by runs of r²SCAN+rVV10. r²SCAN has next to no gap there, so that correction is rough."], "in_general": "The crystal is relaxed in HSE06, with D3 dispersion if its ground state is in HSE06+D3 or has layers, chains or molecules, and strained slightly along each independent direction, in its magnetic order. Each cell's atoms are relaxed on a coarse k-mesh, and r²SCAN's change of stress on a fine one corrects for that, except in magnetic, correlated or nearly gapless insulators. The moduli are Hill's means at 0 K. The DFT code relaxes the crystal and each strained cell's atoms, and gives the stresses. Our own scripts combine them and fit the constants."}, "caution": "Some of these results are doubtful; see the notes after them.", "structure": {"cell": {"a": 5.236}, "sites": [["Co", "4a", 0, 0, 0], ["Si", "8c", 0.25, 0.25, 0.25]], "relaxed_in": "HSE06+D3", "starting_structure": "a measured one from the Crystallography Open Database"}, "values": {"bulk_modulus_in_HSE06+D3_in_GPa": 222, "shear_modulus_in_HSE06+D3_in_GPa": 79, "Young's_modulus_in_HSE06+D3_in_GPa": 212}, "notes_on_the_results": {"notes": ["The DFT code strained the relaxed crystal in HSE06+D3. Its stresses are corrected for a coarse k-mesh by runs of r²SCAN+rVV10. r²SCAN has next to no gap there, so that correction is rough.", "Elastic constants in GPa (atoms relaxed under strains of about 2%): C₁₁ = 298, C₁₂ = 184, C₄₄ = 98.3.", "A polycrystal, by Hill's mean: bulk modulus 222 GPa, shear modulus 78.9 GPa, Young's modulus 212 GPa, Poisson's ratio 0.34.", "With 1,000 k-points on the coarse mesh in place of 729, the bulk and shear moduli are 222 and 80.7 GPa, and single strains' stiffnesses move by up to 4%.", "Held at the hybrid's lattice and not its own, and with its atoms relaxed, r²SCAN+rVV10 gives a bulk modulus of 240 GPa and a shear modulus of 87.9 GPa."], "on_the_method": {"caveats": ["With 1,000 k-points on the coarse mesh in place of 729, the bulk and shear moduli are 222 and 80.7 GPa, and single strains' stiffnesses move by up to 4%."]}}, "run_times": {"this_calculation": ["r²SCAN+rVV10 relaxation in a fixed cell for the elastic constants, 3 runs (3 atoms, 20×20×20 k-mesh): from 3 s (1 step) to 57 s (4 steps) on 16 vCPUs, summing to 97 s.", "HSE06+D3 relaxation in a fixed cell for the elastic constants, 2 runs (3 atoms, 9×9×9 k-mesh): 56 s (3 steps) and 57 s (4 steps) on 16 vCPUs (AMD EPYC).", "r²SCAN+rVV10 single point for the elastic constants, 4 runs (3 atoms): from 3 s (9×9×9 k-mesh) to 6 s (10×10×10 k-mesh) on 4 vCPUs (AMD EPYC), summing to 18 s.", "r²SCAN+rVV10 single point for the elastic constants, 2 runs (3 atoms, 20×20×20 k-mesh): 4 s each on 16 vCPUs (AMD EPYC).", "HSE06+D3 single point for the elastic constants, 2 runs (3 atoms, 10×10×10 k-mesh): 41 to 51 s each on 16 vCPUs.", "Together these used 84 vCPU-minutes."]}}